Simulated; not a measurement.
{"material": "Ruddlesden–Popper Sr₃Hf₂O₇, as a (001) film at 0% biaxial strain", "wanted": "its permittivity, soft modes and gap, as a capacitor's dielectric", "series": ["Ruddlesden–Popper Sr₃M₂O₇, as a (001) film at 0% biaxial strain: M changes", "Ruddlesden–Popper Srₙ₊₁HfₙO₃ₙ₊₁, as a (001) film at 0% biaxial strain: n changes", "Ruddlesden–Popper Sr₃Hf₂O₇, as a (001) film under biaxial strain: the strain changes", "Ruddlesden–Popper A₃Hf₂O₇, as a (001) film at 0% biaxial strain: A changes"], "method": "Plane-wave PAW DFT in VASP 6.6.1 (a patched build, r10), at 0 K and without spin, in a neutral periodic cell, Sr₆Hf₄O₁₄. It has a cutoff of 600 eV, mostly the GW potentials, a correction for Pulay stress, and 16 k-points, moved a quarter of a step off Γ. The learned potential PET-MAD searched for distortions from 33 shaken starts, and PBEsol relaxed its lowest 2 minima and went on from the lowest. Each functional relaxed the atoms and the lattice itself, and went on downhill wherever a vibration at Γ was unstable, alone or with a strain, whose stiffness was taken from the learned potential. So only distortions with this cell's period were tried. The film is a bulk cell with no surfaces, which can stretch and shear out of its plane. Its strain is counted from the stress-free cell's lattice in the same functional, made tetragonal at its own volume, and is positive in tension. Force constants are by central differences: along all 69 directions in PBEsol, and along the soft and polar ones (13 in r²SCAN+rVV10 and 13 in the LDA) in the others, with PBEsol's between the rest. Optical permittivities and Born charges are by perturbation theory, which VASP doesn't have for meta-GGAs. So each permittivity that is labelled r²SCAN+rVV10 has that functional's structure and forces, but PBEsol's optical part and Born charges on that structure. For fields of 1 MV/cm, the atoms are relaxed at fixed strain under the field's forces on their zero-field Born charges, with the symmetry that the field leaves. Gaps are on a finer mesh through Γ. A hybrid's is for the r²SCAN+rVV10 structure, as PBEsol's gap there plus the hybrid's change from it on a coarse mesh. The dielectric-dependent hybrid is PBE0 with its share of exact exchange set to 1 over PBEsol's mean optical permittivity there.", "definitions": "Permittivities are relative and at fixed strain, for one domain with classical ions at 0 K, and have no part from moving walls, hopping defects or carriers. a, b and c are the conventional axes of the ideal Ruddlesden–Popper structure, as this cell deforms them. Where it shears them, values along a, b and c are along the three perpendicular directions that lie nearest to them. A mean is a third of the trace. A numerical range is for every force constant being 0.1 eV/Å² stiffer or softer, and a permittivity is given as over a value where a direction that carries a dipole is too flat to resolve. The permittivity between two fields is the change in electric displacement over the change in field, each applied to the relaxed cell. An axis's soft mode is the lowest transverse vibration that gives at least a tenth of the ions' permittivity along it, or else the one that gives most. Where several give about a tenth, a slight change in the forces can change which that is. Even with no strain, a film's plane can split equal vibrations, and so their share. Vibrations within 5 per cm of each other count as one. A negative frequency is an imaginary one. A polar distortion is one that allows a polarisation which the ions on their ideal sites wouldn't, and may be only a dopant's off-centring. Shifts are from the nearest ideal sites, less the anions' mean shift. Their polarisation has no part from the electrons, and includes that of the atoms that move around a dopant or vacancy, which isn't ferroelectricity. Space groups hold within 0.012 Å, and coordinations are Hoppe's effective ones. A cell's framework is the bonds of the cations on Hf's sites, up to 1.3 times each one's mean length. The cell counts as its phase while it keeps most of the ideal framework's bonds, gains few others, and keeps roughly its shape, so it may be tilted, distorted, or rebuilt around a dopant.", "known_errors": ["Against measurements, where the first method is judged by marks that were set beforehand. In these checks alone, a cell with any polar distortion counts as having a 1/ε of 0, since none of the measured crystals is ferroelectric.", "1/ε of zirconates, hafnates, scandates and like perovskites at room temperature, in r²SCAN+rVV10, PBEsol and the LDA: 22 values are off by a mean 10%, 13% and 11%, or with signs −2.5%, −8% and −2.3% (mark 20%). That passes.", "1/ε between undoped oxides or their axes, in r²SCAN+rVV10, PBEsol and the LDA: 20 changes are off by 23%, 24% and 26% of their mean size (mark 50%); the sign is right in 20, 20 and 20 of 20 (mark 80%). That passes. Scored again afterwards, with each polar cell's own permittivity: 20 changes are off by 24%, 26% and 26% of their mean size; the sign is right in 20, 19 and 20 of 20.", "Anatase's soft mode under strain, with no measurement on strained rutile, in r²SCAN+rVV10, PBEsol and the LDA: 3 changes are off by 113%, 121% and 62% of their mean size (mark 50%); the sign is right in 3, 3 and 3 of 3 (mark 100%). That misses.", "The permittivity in a field has no check against measurements for such oxides.", "Undoped oxides' soft modes at room temperature, in r²SCAN+rVV10, PBEsol and the LDA: 11 values are off by a mean 17%, 27% and 15%, or with signs −14%, −27% and −9% (mark 15%). That misses.", "Lattice constants from rutile to RuO₂, IrO₂ and SnO₂, in r²SCAN+rVV10, PBEsol and the LDA: 6 changes are off by 10%, 17% and 16% of their mean size (mark 20%); the sign is right in 6, 6 and 6 of 6 (mark 100%). That passes.", "Undoped oxides' lattice constants at room temperature, in r²SCAN+rVV10, PBEsol and the LDA: 12 values are off by a mean 0.2%, 0.3% and 1.2%, or with signs −0.2%, −0.3% and −1.2% (mark 0.5%). That passes.", "Undoped oxides' optical permittivity, which for the first method is PBEsol's on its structure, in r²SCAN+rVV10, PBEsol and the LDA: 7 values are off by a mean 15%, 16% and 15%, or with signs 15%, 16% and 15% (mark 10%). That misses.", "Undoped oxides' gaps, mostly optical ones, in HSE06, the dielectric-dependent hybrid, r²SCAN+rVV10, PBEsol and the LDA: 18 values are off by a mean 8%, 6%, 29%, 42% and 40%, or with signs −2.6%, 3.0%, −29%, −42% and −40% (mark 10%); 11 changes are off by 38%, 20%, 38%, 48% and 43% of their mean size (mark 50%); the sign is right in 10, 11, 10, 9 and 10 of 11 (mark 80%). That passes.", "A ferroelectric cell's permittivity is that of one frozen domain. So a dopant or strain that makes it more polar can lower it here, and yet raise it at room temperature, by bringing the Curie point nearer. No such permittivity has a check against measurements.", "A finer k-mesh moved a soft mode's force constant by up to 0.1 eV/Å² in rutile, anatase and SrTiO₃, which is about 3% of a permittivity of 100, and 30% of one of 1,000. Equivalent axes can differ by as much. Four cases were repeated whole on finer meshes, which moved their gaps by under 1%.", "In the first 63 repeats in Quantum ESPRESSO, with other potentials, PBEsol's 1/ε differed by a median 3%. Soft crystals differed more: KTaO₃'s permittivity was about 330 here and 2,500 there, and BaO's 109 and 75.", "The learned potential slightly favours polar forms. Of the first 135 cells that were searched again from another seed, two ended lower, by 1 and 4 meV per formula unit. "], "static_permittivity_normal_to_the_film": {"r²SCAN+rVV10": 16.7, "PBEsol": 17.7, "LDA": 17.0}, "static_permittivity_along_a_b_c": {"r²SCAN+rVV10": [27.3, 27.3, 16.7], "PBEsol": [28.6, 28.6, 17.7], "LDA": [26.4, 26.4, 17.0]}, "mean_static_permittivity": {"r²SCAN+rVV10": 23.8, "PBEsol": 25.0, "LDA": 23.2}, "principal_static_permittivities": {"r²SCAN+rVV10": [16.7, 22.7, 31.9], "PBEsol": [17.7, 24.4, 32.7], "LDA": [17.0, 23.0, 29.7]}, "optical_permittivity_along_a_b_c": {"PBEsol on the r²SCAN+rVV10 structure": [4.22, 4.22, 4.2], "PBEsol": [4.22, 4.22, 4.19], "LDA": [4.24, 4.24, 4.21]}, "normal to the film": {"static_permittivity's_numerical_range": {"r²SCAN+rVV10": [16.5, 16.9], "PBEsol": [17.5, 18.0], "LDA": [16.7, 17.2]}, "permittivity_between_fields_of_±1_MV_per_cm": {"r²SCAN+rVV10": 16.7, "PBEsol": 17.7, "LDA": 17.0}, "polarisation_gained_in_each_field_uC_per_cm2": {"r²SCAN+rVV10": [1.39, 1.39], "PBEsol": [1.48, 1.48], "LDA": [1.41, 1.41]}, "energy_stored_in_each_field_J_per_cm3": {"r²SCAN+rVV10": [0.69, 0.69], "PBEsol": [0.74, 0.74], "LDA": [0.71, 0.71]}}, "soft_mode_along_a_b_c_per_cm": {"r²SCAN+rVV10": [124, 124, 151], "PBEsol": [93, 93, 147], "LDA": [90, 90, 153]}, "its_share_of_the_ions'_permittivity": {"r²SCAN+rVV10": [0.17, 0.17], "PBEsol": [0.1, 0.1]}, "the_cell's_lowest_and_highest_optical_vibration_per_cm": {"PBEsol": [71, 801]}, "gap_eV": {"r²SCAN+rVV10": 4.8, "PBEsol": 4.2, "LDA": 4.17, "HSE06": 5.88, "dielectric-dependent hybrid": 6.51}, "dielectric-dependent_hybrid's_share_of_exact_exchange": 0.237, "space_group": {"r²SCAN+rVV10": "Cmc2_1, with a polar distortion", "PBEsol": "Cmc2_1, with a polar distortion", "LDA": "Cmc2_1, with a polar distortion"}, "a_b_c_A": {"r²SCAN+rVV10": [4.079, 4.079, 20.848], "PBEsol": [4.08, 4.08, 20.754], "LDA": [4.045, 4.045, 20.567]}, "angles_deg": {"r²SCAN+rVV10": [90.0, 90.0, 90.0], "PBEsol": [90.0, 90.0, 90.0], "LDA": [90.0, 90.0, 90.0]}, "volume_per_formula_unit_A3": {"r²SCAN+rVV10": 173.4, "PBEsol": 172.76, "LDA": 168.23}, "mean_polar_shift_of_Hf_along_a_b_c_A": {"r²SCAN+rVV10": [-0.01, 0.01, 0.0], "PBEsol": [-0.015, 0.015, 0.0], "LDA": [-0.015, 0.015, 0.0]}, "polarisation_of_the_ions'_shifts_by_formal_charges_uC_per_cm2": {"r²SCAN+rVV10": 4.0, "PBEsol": 5.4, "LDA": 5.7}, "mean_angle_at_the_anions_that_join_octahedra_deg": {"r²SCAN+rVV10": 159.5, "PBEsol": 158.2, "LDA": 157.3}, "as_a_film": {"normal_along_a_b_c": [0.0, 0.0, 1.0], "mean_stress_in_the_plane_GPa": {"r²SCAN+rVV10": 0.0, "PBEsol": 0.0, "LDA": 0.0}, "energy_over_the_stress-free_cell_meV_per_formula_unit": {"r²SCAN+rVV10": 0.4, "PBEsol": 0.0, "LDA": 0.0}}, "what_explains_them_in_r²SCAN+rVV10": {"by_element": {"Sr": {"mean_bond_A": 2.637, "shortest_bond_A": 2.43, "coordination": 7.0, "largest_shift_A": 0.18, "mean_PBEsol_born_charge_along_a_b_c_e": [2.42, 2.42, 2.62]}, "Hf": {"mean_bond_A": 2.076, "shortest_bond_A": 2.064, "coordination": 6.0, "largest_shift_A": 0.07, "mean_PBEsol_born_charge_along_a_b_c_e": [5.65, 5.65, 5.23]}, "O": {"largest_shift_A": 0.41, "mean_PBEsol_born_charge_along_a_b_c_e": [-2.65, -2.65, -2.61]}}, "framework's_bonds": {"ideal": 24, "lost": 0, "new": 0}, "valence_edge": {"over_the_mean_potential_at_the_oxygen_cores_eV": 121.43, "elements'_shares": {"O": 0.95}}, "conduction_edge": {"over_the_mean_potential_at_the_oxygen_cores_eV": 126.23, "elements'_shares": {"Hf": 0.82, "Sr": 0.13, "O": 0.05}}}, "changes": {"from": "Ruddlesden–Popper Sr₃Hf₂O₇, stress-free", "1000 over the mean static permittivity": {"r²SCAN+rVV10": 0.2, "PBEsol": 0.1, "LDA": 0.0, "methods_agree_on_the_sign": "too close to tell"}, "the gap, in eV": {"r²SCAN+rVV10": 0.01, "PBEsol": 0.0, "LDA": 0.0, "HSE06": 0.01, "dielectric-dependent hybrid": 0.01, "methods_agree_on_the_sign": "too close to tell"}}, "r²SCAN+rVV10_structure": {"cell_A": [[4.079, 4.079, 0.0], [4.079, -4.079, 0.0], [-2.039, -2.039, -10.424]], "fractional_positions": {"Sr": "0.1786 0.4781 0.3769; 0.9976 0.5247 0.0000; 0.6983 0.9781 0.3769; 0.3214 0.9781 0.6231; 0.5024 0.0247 0.0000; 0.8017 0.4781 0.6231", "Hf": "0.4001 0.5001 0.8026; 0.0999 0.0001 0.1974; 0.9025 0.0001 0.8026; 0.5975 0.5001 0.1974", "O": "0.1754 0.2159 0.7814; 0.1060 0.7159 0.7814; 0.3589 0.5156 0.6063; 0.3940 0.2159 0.2186; 0.6975 0.2840 0.8288; 0.1411 0.0156 0.3937; 0.7474 0.0156 0.6063; 0.0627 0.9879 0.0000; 0.3246 0.7159 0.2186; 0.6312 0.7840 0.8288; 0.8025 0.7840 0.1712; 0.8688 0.2840 0.1712; 0.7526 0.5156 0.3937; 0.4373 0.4879 0.0000"}}, "run_times": ["a search with the learned potential PET-MAD, 2 runs (24 atoms): 62 to 85 s each on 16 vCPUs (AMD EPYC, Intel Xeon).", "PBEsol relaxation in VASP, 6 runs (24 atoms): 112 to 526 s each on 16 vCPUs (AMD EPYC, Intel Xeon).", "PBEsol forces on displaced atoms in VASP, 8 runs (24 atoms): 880 to 1,387 s each on 16 vCPUs (AMD EPYC, Intel Xeon).", "r²SCAN+rVV10 relaxation in VASP, 2 runs (24 atoms): 875 to 1,103 s each on 16 vCPUs (AMD EPYC, Intel Xeon).", "PBEsol permittivity and Born charges by perturbation theory in VASP, 3 runs (24 atoms): 1,214 to 2,192 s each on 16 vCPUs (AMD EPYC, Intel Xeon).", "r²SCAN+rVV10 forces on displaced atoms in VASP, 8 runs (24 atoms): 661 to 1,089 s each on 16 vCPUs (AMD EPYC, Intel Xeon).", "r²SCAN+rVV10 relaxation under constant forces in VASP, 2 runs (24 atoms): 1,106 to 1,353 s each on 16 vCPUs (AMD EPYC).", "r²SCAN+rVV10 levels on a fine mesh in VASP (24 atoms): 431 s on 16 vCPUs (AMD EPYC).", "PBEsol relaxation under constant forces in VASP (24 atoms): 593 s on 16 vCPUs (AMD EPYC).", "PBEsol levels on a fine mesh in VASP, 3 runs (24 atoms): 154 to 252 s each on 16 vCPUs (AMD EPYC).", "LDA relaxation in VASP, 2 runs (24 atoms): 277 to 414 s each on 16 vCPUs (AMD EPYC).", "LDA forces on displaced atoms in VASP, 4 runs (24 atoms): 416 to 901 s each on 16 vCPUs (AMD EPYC).", "LDA permittivity and Born charges by perturbation theory in VASP (24 atoms): 940 s on 16 vCPUs (AMD EPYC).", "LDA relaxation under constant forces in VASP (24 atoms): 754 s on 16 vCPUs (AMD EPYC).", "LDA levels on a fine mesh in VASP (24 atoms): 158 s on 16 vCPUs (Intel Xeon).", "HSE06 single point in VASP, 2 runs (24 atoms): 1,107 to 1,193 s each on 32 vCPUs (AMD EPYC, Intel Xeon).", "dielectric-dependent hybrid single point in VASP (24 atoms): 872 s on 32 vCPUs (AMD EPYC)."]}